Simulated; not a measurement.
{"formula": "MgZrPd2Bi2", "space_group": "I-42d", "property": "optical response and colour of a metal", "method": {"name": "r²SCAN", "program": "dft", "known_error": "In our tests on 21 metals, its reflectance near 633 nm missed the measured one by 4 percentage points in the median, but by 19 to 28 in copper, TiN and AuAl₂, and in an earlier test by 38 in VN."}, "notes": ["The spectrum is that of independent particles, without local fields or spin–orbit coupling. The free electrons' damping isn't calculated, but taken as 0.1 eV. The transitions between bands are smeared by 0.1 eV, and their lifetimes, which would smooth peaks and dips, are left out.", "A reflectance is a flat surface's at normal incidence, and the colour is that of its mirror reflection in daylight. They and ε are means over polarisations. The film is free-standing and has that mean ε, and the sunlight is AM1.5G. The sphere is far smaller than the wavelength, and a value for a range is a mean over photon energy."], "caution": "Some of these results are doubtful; see the notes after them.", "values": {"unscreened_plasma_energy_of_free_electrons_eV": null, "polarisation_of_plasmon_and_onset": "none, as they are those of the mean ε", "lowest_plasmon_eV": null, "interband_onset_eV": null, "reflectance_percent": {"450 nm": 49, "550 nm": 49, "633 nm": 49, "650 nm": 49}, "permittivity_at_633_nm": {"ε1": 15, "ε2": 21}, "interband_ε2": {"0.5 eV": 14, "0.75 eV": 13, "1 eV": 12, "1.25 eV": 15, "1.5 eV": 18, "2 eV": 21, "3 eV": 19, "5 eV": 9.9}, "colour_CIELAB": {"L*": 76, "a*": 1, "b*": 0, "C*": 1}, "sunlight_absorbed_by_an_opaque_piece_percent": 51, "daylight_through_a_10_nm_film_percent": 21, "width_of_hyperbolic_range_eV": 0.0, "absorption_of_a_small_sphere_in_water_um2_per_um3": {"400 to 700 nm": 9.5, "700 to 1350 nm": 2.6}, "mean_interband_ε2_from_800_to_2500_nm": 14}, "structure": {"cell": {"a": 6.465, "c": 12.996}, "sites": [["Mg", "4a", 0, 0, 0], ["Zr", "4b", 0, 0, 0.5], ["Pd", "8d", 0.2623, 0.25, 0.125], ["Bi", "8c", 0, 0, 0.2454]], "relaxed_in": "r²SCAN", "starting_structure": "a calculated one from the Open Quantum Materials Database"}, "ground_state": {"method": "r²SCAN", "program": "dft", "energy_above_hull_meV_per_atom": 0, "magnetic_order": "none"}, "notes_on_the_results": {"notes": ["In this method it is a semimetal, whose few free carriers depend on how the Fermi level is smeared. Their plasma energy comes out about 0.2 eV, which is too rough to count as a value, and the plasmon gets none either.", "Up to 8 eV, the mean ε₂ of the transitions between bands has a local peak of 21 at 2.1 eV. It is already over 1 at 0.3 eV, the lowest energy that is looked at, so no onset is given.", "The absorption of a small sphere of it in water has no strong, clear peak between 0.5 and 5 eV, but rises to 51 μm² per μm³ by 5 eV. The sphere's plasmon needs ε₁ near −3.5 and a small ε₂.", "The remaining notes are on the crystal's structure and ground state.", "The ground state's bands, in r²SCAN, touch or overlap only slightly, and that functional can close a real gap."]}, "run_times": {"this_property": ["r²SCAN single point with independent-particle optics (12 atoms, 147 k-points, 107 empty bands): 44 min on 4 vCPUs (AMD EPYC)."]}}